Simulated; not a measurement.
{"formula": "Ni12Zn3Ga", "space_group": "P4/mmm", "property": "plasma frequency and Fermi velocity", "method": {"name": "r²SCAN", "program": "The DFT code and BoltzTraP2 26.3.1", "known_error": "In our tests on 28 metals, its plasma frequencies missed the measured ones by 13% in the median and were mostly too high, most of all in the magnets Fe and FeSn, at 1.7 and 2.6 times the measured."}, "notes": ["BoltzTraP2 interpolated the bands from 784 irreducible k-points. The sums over the Fermi surface are at 300 K, without spin–orbit coupling. The plasma frequency is Drude's, unscreened. All electrons are taken to have one mean free path λ, which isn't calculated. Correlations that make electrons heavier are left out.", "These are the figures of the magnetic order that is given, and can change much with that order.", "The remaining notes are on the crystal's structure and ground state.", "r²SCAN can give a metal moments that are too large, or that the real one lacks, and can choose the wrong order."], "structure": {"cell": {"a": 3.536, "c": 14.119}, "sites": [["Ni", "1a", 0, 0, 0], ["Ni", "1b", 0, 0, 0.5], ["Ni", "2g", 0, 0, 0.2499], ["Ni", "4i", 0, 0.5, 0.1248], ["Ni", "4i", 0, 0.5, 0.375], ["Zn", "1c", 0.5, 0.5, 0], ["Zn", "2h", 0.5, 0.5, 0.2496], ["Ga", "1d", 0.5, 0.5, 0.5]], "relaxed_in": "r²SCAN", "starting_structure": "a calculated one from the Alexandria database"}, "values": {"plasma_frequency_eV": 4.59, "rms_fermi_velocity_1e5_m_per_s": 3.81, "resistivity_times_mean_free_path_1e-16_ohm_m2": 10.4, "lowest_plasma_frequency_eV": 4.26, "highest_plasma_frequency_eV": 4.75, "resistivity_times_mean_free_path_along_best_axis_1e-16_ohm_m2": 9.57, "resistivity_times_mean_free_path_along_worst_axis_1e-16_ohm_m2": 12.7, "spin_polarisation_of_current_percent": 22}, "ground_state": {"method": "r²SCAN", "program": "dft", "energy_above_hull_meV_per_atom": 18, "magnetic_order": "ferromagnetic"}, "notes_on_the_results": {"notes": ["The plasma frequency is 4.75 eV in the ab plane and 4.26 along c, with a root mean square of 4.59.", "The resistivity times λ is 9.57 × 10⁻¹⁶ Ω m² in the ab plane and 12.7 along c, with a harmonic mean of 10.4.", "The mean plasma frequency is 3.59 eV for the majority spin and 2.86 eV for the minority spin, which add in squares. In these sums the two spins have 0.13 and 0.49 states per eV and atom, with root-mean-square velocities of 6.59 and 2.66 × 10⁵ m/s. With one relaxation time, the current's spin polarisation is 22%, in favour of the majority spin."]}, "run_times": {"this_property": ["r²SCAN single point with band energies, 12 runs (16 atoms, 1,176 k-points, spin-polarised): from 29 s (bands at 57 k-points) to 2.0 min (bands at 300 k-points) on 16 vCPUs, summing to 13 min.", "BoltzTraP2, band interpolation and Boltzmann transport, 4 runs (16 atoms): from 21 s (33 bands, 57 irreducible k-points) to 27 s (34 bands, 784 irreducible k-points) on 4 vCPUs (AMD EPYC), summing to 97 s.", "Together these used 3.6 vCPU-hours."]}}